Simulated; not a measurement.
{"formula": "CaRuF6", "space_group": "R-3", "property": "magnetic ground state among collinear orders", "method": {"name": "r²SCAN", "program": "dft", "known_error": "On insulators without a U in our tests, it told rightly whether a magnet has a net moment or is an antiferromagnet in 124 of 135, missed measured ordered moments by 0.4 μB on average, and gave an order to 9 of 22 that really have none. Its competing phases and elements may have used one too. Put on one zero, their energies agreed within 0.13 meV per atom in nine of ten, but about one magnetic run in fifty ended in another state."}, "notes": ["The moments are spins alone, and a site's is that within a sphere whose radius is about 0.4 of its atom's shortest bond. That holds only a third to three quarters of a 4d or 5d ion's spin."], "caution": "Some of these results are doubtful; see the notes after them.", "values": {"magnetic_order": "ferromagnetic", "kind_of_order_is_decided_in_this_method": false, "net_moment_μB_per_formula_unit": 2.0, "magnetisation_T": 0.19, "site_moments_μB": {"Ru": 1.19, "F": [0.07, 0.04]}, "list_of_orders_from_another_structure_or_filling": [{"order": "spins opposed in 2/3 of the Ru–Ru pairs at 5.31 Å and half at 5.79 Å", "energy_meV_per_magnetic_atom": -145}, {"order": "spins opposed in 2/3 of the Ru–Ru pairs at 5.31 Å and 2/3 at 5.79 Å", "energy_meV_per_magnetic_atom": -145}, {"order": "spins opposed in 2/3 of the Ru–Ru pairs at 5.31 Å and 1/3 at 5.79 Å", "energy_meV_per_magnetic_atom": -145}, {"order": "parallel spins", "energy_meV_per_magnetic_atom": 0}]}, "structure": {"cell": {"a": 5.289, "c": 14.831}, "sites": [["Ca", "3a", 0, 0, 0], ["Ru", "3b", 0, 0, 0.5], ["F", "18f", 0.0332, 0.3813, 0.2434]], "relaxed_in": "r²SCAN", "starting_structure": "a calculated one, made by putting other elements into a structure from the Materials Project or the Crystallography Open Database and relaxing it with the learned potential PET-OMat"}, "ground_state": {"method": "r²SCAN", "program": "dft", "energy_above_hull_meV_per_atom": 0}, "notes_on_the_results": {"notes": ["By their coarse meshes of k-points, the list's energies can be several meV off.", "The magnetic order is undecided, since the lowest states are too close to rank with confidence. One of them has opposed spins and no net moment, and the values are for another.", "No state is clearly lower than this one, of those found from 12 collinear starts. The list's distances and energies, per Ru, are from rougher runs with fewer k-points, on the structure to which parallel spins first relaxed. With the two compared states relaxed and with the full k-points, the best other state lies 0.3 meV per Ru lower. That is so slight that parallel spins are shown by convention. The list leaves out further states, from +8.5 up. In the list, the state at 0 is a metal.", "Parallel spins gain 161 meV per Ru on leaving the crystal's symmetry, under which the electrons share a degenerate level's orbitals equally. That comes from filling some of those orbitals rather than others, together with the distortion, and mostly from the filling if the atoms hardly move.", "A distortion to a lower symmetry strains the crystal by up to 0.8% and shifts atoms by up to 0.03 Å, which is averaged out in the structure that is given. Before that averaging, Ru has 6 F (4 at 1.91 and 2 at 1.94 Å).", "The list is from before parallel spins gained 161 meV per Ru, so its differences hold much of that gain, and aren't couplings of the spins.", "Without a U, the gap in r²SCAN of a compound with moments on an open d shell can be several times too narrow.", "The ground state leaves out spin–orbit coupling, which is strong on Ru, and can change or remove the moments, and with them the order and any gap."]}}